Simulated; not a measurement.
{"material": "AlN with Mg on 8.33% of the cation sites and Ge on 8.33% of the cation sites, stress-free", "wanted": "its permittivity, stiffness and piezoelectric constants", "series": ["AlN with 4 Mg on cation sites and 4 X on cation sites, in a cell of 48 formula units, stress-free: the element X changes", "AlN with 4 X on cation sites and 4 Ge on cation sites, in a cell of 48 formula units, stress-free: the element X changes", "AlN with n Mg on cation sites and n Ge on cation sites, in a cell of 48 formula units, stress-free: the number n changes"], "method": "Plane-wave PAW DFT in our DFT code, at 0 K, in a neutral periodic cell of 48 formula units, Al40Mg4Ge4N48, with a smooth cutoff centred at 570 eV (510 in HSE06). Structures were searched with the learned potential PET-MAD, and relaxed on the forces of r²SCAN+rVV10. The cations are in one fixed quasi-random arrangement. The cell's a and c are relaxed, and it keeps its hexagonal shape. Values in r²SCAN, PBEsol, LDA and HSE06 are each relaxed again in that functional, on its own lattice. Gaps are between the last filled and the first empty level on four k-points that include Γ, after a search for lower electronic states. Optical permittivities and Born charges are by perturbation theory, on k-points that our DFT code refines. The ions' harmonic response, the stiffness and the Berry phases are by finite differences on the k-point (¼, ¼, ¼), and in HSE06 on those four points.", "definitions": "Permittivities are relative and at fixed strain, stiffnesses are at fixed field, and piezoelectric constants are the proper ones. All are those of one domain, with no part from moving walls, hopping defects or a change of phase. Axis 3 is c, from a cation to the anion that it bonds along c, and the tensors are averaged about it. d33f = e33/C33 and e31f = e31 − e33·C13/C33 are a clamped film's, kt² = e33²/(e33² + ε₀·ε33·C33), and the sound speed is the longitudinal one at open circuit. The effective polar frequency is that at which one vibration with all the Born charges' strength would give the ions' part of the permittivity. The shifts are means along axis 3, for a field or a strain along it, and linearity is tested only there. Coordinations are Hoppe's effective ones.", "known_errors": ["Mean errors of r²SCAN+rVV10 against measurements at room temperature, with marks that were set beforehand: undoped wurtzites' stiffness, 5% on 15 values (mark 10%); undoped wurtzites' piezoelectric constants, 17% on 6 values (mark 20%); undoped wurtzites' static permittivity, 8% on 5 values (mark 15%); AlScN's stiffness, 5% on 14 values (mark 10%) and 8% on 6 changes with doping (mark 50%); AlScN's piezoelectric constants e, 10% on 11 values (mark 20%) and 22% on 2 changes with doping (mark 50%); AlScN's piezoelectric constants d, 13% on 7 values (mark 30%); d33 in wurtzite alloys other than AlScN, 57% on 4 values (mark 30%), which misses; their gain in d33, 37% on 6 changes with doping (mark 50%); AlN alloys' coupling, 36% on 7 values (mark 30%) and 65% on 2 changes with doping (mark 50%), which misses; AlN alloys' sound speed, 6% on 5 values (mark 7%) and 20% on 3 changes with doping (mark 50%); AlN alloys' static permittivity, 19% on 8 values (mark 20%); wurtzites' optical permittivity, 12% on 11 values (mark 10%) and 37% on 5 changes with doping (mark 50%), which misses.", "For AlN and its alloys alone, the sizes were off by these amounts: static permittivity −35 to +15% (9 values); constants e −13 to +24% (14 values); constants d −22 to +28% (9 values); coupling −4 to +94% (7 values); stiffness −16 to +14% (19 values); optical permittivity −6 to −3% (3 values).", "Most alloys' measured values are films' or resonators', and laboratories differ by up to about half, so that error may not all be the method's. Strained films, GaN's piezoelectric constants and hosts other than AlN, GaN and ZnO weren't checked against measurements.", "Against denser k-meshes, in three alloys, the semilocal permittivities, stiffnesses and e33 moved by 0.2% at most, and the shears' e by under 2%.", "In 8 polar cells VASP, along our DFT code's patterns of shifts, differed on average by 12.6% in the ions' part of ε33, 1.2% in e33 and 0.3% in C33.", "In 12 nitride alloys, the standard deviation between two or three quasi-random arrangements was 0 to 8% in e33, 1 to 12% in d33f and 0 to 5% in ε33."], "phases": {"wurtzite": {"static_permittivity_33": {"r²SCAN+rVV10": 9.37, "r²SCAN": 9.39, "PBEsol": 10.06, "LDA": 9.78, "HSE06": 9.34}, "static_permittivity_11": {"r²SCAN+rVV10": 8.0, "r²SCAN": 8.02, "PBEsol": 8.54, "LDA": 8.32, "HSE06": 7.95}, "optical_permittivity_33": {"r²SCAN+rVV10": 4.52, "r²SCAN": 4.5, "PBEsol": 4.93, "LDA": 4.82, "HSE06": 4.41}, "optical_permittivity_11": {"r²SCAN+rVV10": 4.32, "r²SCAN": 4.3, "PBEsol": 4.69, "LDA": 4.59, "HSE06": 4.23}, "e33_C_per_m2": {"r²SCAN+rVV10": 1.46, "r²SCAN": 1.41, "PBEsol": 1.53, "LDA": 1.6, "HSE06": 1.47}, "e31_C_per_m2": {"r²SCAN+rVV10": -0.58, "r²SCAN": -0.56, "PBEsol": -0.61, "LDA": -0.64, "HSE06": -0.58}, "e15_C_per_m2": {"r²SCAN+rVV10": -0.33, "r²SCAN": -0.31, "PBEsol": -0.35, "LDA": -0.37, "HSE06": -0.33}, "d33_pm_per_V": {"r²SCAN+rVV10": 5.3, "r²SCAN": 5.1, "PBEsol": 6.2, "LDA": 6.2, "HSE06": 5.4}, "d31_pm_per_V": {"r²SCAN+rVV10": -2.2, "r²SCAN": -2.1, "PBEsol": -2.6, "LDA": -2.6, "HSE06": -2.2}, "d15_pm_per_V": {"r²SCAN+rVV10": -2.9, "r²SCAN": -2.7, "PBEsol": -3.4, "LDA": -3.5, "HSE06": -2.9}, "d33f_pm_per_V": {"r²SCAN+rVV10": 4.06, "r²SCAN": 3.93, "PBEsol": 4.61, "LDA": 4.59, "HSE06": 4.13}, "e31f_C_per_m2": {"r²SCAN+rVV10": -1.0, "r²SCAN": -0.96, "PBEsol": -1.09, "LDA": -1.14, "HSE06": -1.02}, "thickness_coupling_kt2_percent": {"r²SCAN+rVV10": 6.7, "r²SCAN": 6.2, "PBEsol": 7.3, "LDA": 7.8, "HSE06": 6.9}, "C33_GPa": {"r²SCAN+rVV10": 360, "r²SCAN": 359, "PBEsol": 331, "LDA": 348, "HSE06": 357}, "C11_GPa": {"r²SCAN+rVV10": 384, "r²SCAN": 383, "PBEsol": 355, "LDA": 373, "HSE06": 384}, "C12_GPa": {"r²SCAN+rVV10": 134, "r²SCAN": 131, "PBEsol": 130, "LDA": 137, "HSE06": 135}, "C13_GPa": {"r²SCAN+rVV10": 104, "r²SCAN": 101, "PBEsol": 102, "LDA": 109, "HSE06": 105}, "C44_GPa": {"r²SCAN+rVV10": 114, "r²SCAN": 115, "PBEsol": 104, "LDA": 108, "HSE06": 115}, "sound_speed_along_c_km_per_s": {"r²SCAN+rVV10": 10.51, "r²SCAN": 10.49, "PBEsol": 10.16, "LDA": 10.31, "HSE06": 10.47}, "gap_eV": {"r²SCAN+rVV10": 3.54, "r²SCAN": 3.54, "PBEsol": 2.91, "LDA": 3.12, "HSE06": 4.43}, "lattice_constants_A": {"r²SCAN+rVV10": [3.125, 5.01], "r²SCAN": [3.129, 5.017], "PBEsol": [3.135, 5.021], "LDA": [3.109, 4.98], "HSE06": [3.126, 5.006]}, "what_explains_them_in_r²SCAN+rVV10": {"c_over_a": 1.603, "mean_u": 0.3815, "least_and_most_buckling_of_a_column_A": [0.51, 0.64], "volume_per_cation_site_A3": 21.19, "density_g_per_cm3": 3.493, "by_element": {"Al": {"coordination": 3.9, "bond_A": 1.888, "bader_charge_e": 2.5, "born_charge_11_33_e": [2.54, 2.69], "shift_against_N_pm_per_MV_per_cm": 0.21, "shift_against_N_pm_per_percent_of_strain": 0.9}, "Mg": {"coordination": 4.0, "bond_A": 2.031, "bader_charge_e": 1.69, "born_charge_11_33_e": [1.81, 1.97], "shift_against_N_pm_per_MV_per_cm": 0.22, "shift_against_N_pm_per_percent_of_strain": 1.19}, "Ge": {"coordination": 4.0, "bond_A": 1.878, "bader_charge_e": 2.07, "born_charge_11_33_e": [3.03, 3.17], "shift_against_N_pm_per_MV_per_cm": 0.2, "shift_against_N_pm_per_percent_of_strain": 1.0}, "N": {"coordination": 3.9, "bond_A": 1.895, "bader_charge_e": -2.4, "born_charge_11_33_e": [-2.52, -2.67]}}, "largest_shear_stress_that_the_held_shape_leaves_GPa": 0.2, "effective_polar_frequency_11_33_per_cm": [654, 603], "ions'_part_of_the_permittivity_33": {"linear": 4.85, "between fields of ±1 MV/cm": 4.85}, "with_the_ions_clamped": {"e33_C_per_m2": -0.43, "C33_GPa": 461}, "ions'_part_of_e33_C_per_m2": {"linear": 1.89, "between strains of ±0.5%": 1.89}}}}, "changes": {"from": "AlN, stress-free", "the wurtzite phase's static permittivity along c": {"r²SCAN+rVV10": 0.22, "r²SCAN": 0.22, "PBEsol": 0.27, "LDA": 0.25, "HSE06": 0.19, "methods_agree_on_the_sign": "yes"}, "the wurtzite phase's e33, in C/m²": {"r²SCAN+rVV10": -0.05, "r²SCAN": -0.05, "PBEsol": -0.06, "LDA": -0.04, "HSE06": -0.06, "methods_agree_on_the_sign": "yes"}, "the wurtzite phase's d33 with its plane clamped, in pm/V": {"r²SCAN+rVV10": 0.14, "r²SCAN": 0.12, "PBEsol": 0.13, "LDA": 0.16, "HSE06": 0.11, "methods_agree_on_the_sign": "yes"}, "the wurtzite phase's thickness coupling kt², in %": {"r²SCAN+rVV10": -0.1, "r²SCAN": -0.2, "PBEsol": -0.3, "LDA": -0.1, "HSE06": -0.2, "methods_agree_on_the_sign": "too close to tell"}, "the wurtzite phase's C33, in GPa": {"r²SCAN+rVV10": -24, "r²SCAN": -25, "PBEsol": -23, "LDA": -23, "HSE06": -24, "methods_agree_on_the_sign": "yes"}}, "r²SCAN+rVV10_structure_of_the_wurtzite_phase": {"cell_A": [[9.375, 0.0, 0.0], [0.0, 10.825, 0.0], [0.0, 0.0, 10.021]], "fractional_positions": {"Al": "0.9994 0.9989 0.9979; 0.1671 0.2485 0.9975; 0.0021 0.1651 0.2496; 0.1651 0.4125 0.2495; 0.0007 0.9992 0.5006; 0.1675 0.2475 0.5017; 0.9992 0.1664 0.7498; 0.1651 0.4138 0.7494; 0.0012 0.4998 0.9949; 0.1675 0.7506 0.9961; 0.9995 0.6667 0.2530; 0.1658 0.9199 0.2507; 0.9997 0.5018 0.5051; 0.1592 0.7545 0.5039; 0.0001 0.6680 0.7503; 0.1651 0.9182 0.7516; 0.3338 0.9984 0.9961; 0.5010 0.2512 0.9992; 0.3332 0.1668 0.2493; 0.4984 0.4129 0.2473; 0.4979 0.2464 0.5019; 0.3347 0.1632 0.7507; 0.3327 0.5002 0.9993; 0.4983 0.7489 0.9928; 0.5024 0.9224 0.2523; 0.5045 0.7548 0.5045; 0.4994 0.9169 0.7516; 0.8321 0.2512 0.9940; 0.6643 0.1646 0.2518; 0.6664 0.9990 0.5013; 0.8332 0.2460 0.5026; 0.6650 0.1667 0.7495; 0.8338 0.4174 0.7501; 0.6664 0.5003 0.9937; 0.8349 0.7510 0.9941; 0.8323 0.9214 0.2533; 0.6675 0.5002 0.5052; 0.8363 0.7529 0.5040; 0.6694 0.6685 0.7491; 0.8354 0.9172 0.7501", "Mg": "0.3326 0.0006 0.5004; 0.5013 0.4137 0.7516; 0.3326 0.6697 0.7504; 0.6674 0.0008 0.9954", "Ge": "0.3312 0.6659 0.2492; 0.3313 0.4965 0.5032; 0.8361 0.4147 0.2515; 0.6698 0.6683 0.2530", "N": "0.9985 0.0004 0.1893; 0.1652 0.2506 0.1882; 0.9997 0.1678 0.4387; 0.1640 0.4183 0.4383; 0.9995 0.0030 0.6896; 0.1653 0.2485 0.6911; 0.9992 0.1673 0.9409; 0.1671 0.4162 0.9412; 0.9983 0.4993 0.1905; 0.1671 0.7479 0.1916; 0.9976 0.6638 0.4396; 0.1551 0.9111 0.4341; 0.0001 0.4995 0.6919; 0.1543 0.7564 0.6878; 0.0012 0.6648 0.9426; 0.1649 0.9163 0.9440; 0.3335 0.9991 0.1905; 0.5011 0.2499 0.1914; 0.3317 0.1795 0.4337; 0.5003 0.4202 0.4387; 0.3313 0.9981 0.7034; 0.4990 0.2383 0.6856; 0.3337 0.1678 0.9431; 0.4987 0.4194 0.9575; 0.3307 0.5007 0.1954; 0.5015 0.7459 0.1917; 0.3330 0.6654 0.4393; 0.5101 0.9107 0.4361; 0.3223 0.4947 0.6816; 0.5124 0.7537 0.6867; 0.3317 0.6645 0.9554; 0.4908 0.9094 0.9395; 0.6684 0.0011 0.2001; 0.8331 0.2531 0.1899; 0.6675 0.1684 0.4405; 0.8339 0.4159 0.4383; 0.6692 0.0001 0.6921; 0.8342 0.2519 0.6898; 0.6668 0.1797 0.9361; 0.8349 0.4189 0.9415; 0.6704 0.5015 0.1925; 0.8321 0.7495 0.1907; 0.6692 0.6650 0.4380; 0.8343 0.9163 0.4422; 0.6785 0.5058 0.6875; 0.8350 0.7501 0.6906; 0.6679 0.6663 0.9419; 0.8452 0.9105 0.9362"}}, "run_times": ["one phase's search with PET-MAD, and its r²SCAN+rVV10 relaxations in our DFT code, 2 runs (96 atoms): 95 to 180 s each on 8 vCPUs (AMD EPYC, Intel Xeon).", "r²SCAN+rVV10 relaxations and responses to fields and strains, for 1 phase, in our DFT code (96 atoms): 358 s on 16 vCPUs (AMD EPYC).", "the phases relaxed again in r²SCAN, in our DFT code, with steps from PET-MAD (96 atoms): 62 s on 8 vCPUs (Intel Xeon).", "r²SCAN relaxations and responses to fields and strains, for 1 phase, in our DFT code (96 atoms): 411 s on 16 vCPUs (Intel Xeon).", "the phases relaxed again in PBEsol, in our DFT code, with steps from PET-MAD (96 atoms): 115 s on 8 vCPUs (Intel Xeon).", "PBEsol relaxations and responses to fields and strains, for 1 phase, in our DFT code (96 atoms): 546 s on 16 vCPUs (Intel Xeon).", "the phases relaxed again in LDA, in our DFT code, with steps from PET-MAD (96 atoms): 45 s on 8 vCPUs (Intel Xeon).", "LDA relaxations and responses to fields and strains, for 1 phase, in our DFT code (96 atoms): 542 s on 16 vCPUs (Intel Xeon).", "HSE06 relaxations and responses to fields and strains, for 1 phase, in our DFT code (96 atoms): 5,212 s on 16 vCPUs (Intel Xeon 6975P-C)."]}